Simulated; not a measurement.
{"formula": "La4Ag3Au2", "space_group": "P-3m1", "property": "relaxed structure and formation energy", "method": {"name": "r²SCAN", "program": "our DFT code", "known_error": "On alloys and other crystals with few anions or none in our tests, it missed measured formation enthalpies by 0.05 eV per atom and volumes by 1.5% on average. Its competing phases and elements may have used any of our builds. Put on one zero, their energies agreed within 0.13 meV per atom in nine of ten, but about one magnetic run in fifty ended in another state."}, "notes": ["A learned potential took the relaxation's first steps, and DFT finished it. No distortion of lower symmetry was looked for, except any that an order of spins or orbitals brings, so the crystal may be unstable against one.", "The values with spin–orbit coupling rest on a further run, with no atom moved. All the others leave it out. In our tests on six compounds, our DFT code and VASP differed by 0.01 eV per atom on average in the coupling's effect on the formation energy.", "The hull is built from a list of measured and predicted phases of these elements, in the same method. Most of those were relaxed by a learned potential and then loosely by DFT, which in a few left the potential's cell as it was.", "In our tests the cohesive energies of 22 transition metals missed by 0.4 eV per atom on average, and a compound carries its elements' errors in proportion.", "The states at the Fermi level are averaged over about 0.1 eV.", "A label such as La1 counts that element's sites, in the structure's order.", "The formation energy is relative to double hcp La, fcc Ag and fcc Au.", "Our list of phases has no other structure of this formula, so none was compared."], "structure": {"cell": {"a": 5.157, "c": 10.103}, "sites": [["La", "2c", 0, 0, 0.3453], ["La", "2d", "1/3", "2/3", 0.1244], ["Ag", "1a", 0, 0, 0], ["Ag", "2d", "1/3", "2/3", 0.5089], ["Au", "2d", "1/3", "2/3", 0.8115]], "relaxed_in": "r²SCAN", "before_relaxation": {"source": "a calculated one from the Alexandria database", "space_group": "P-3m1", "cell": {"a": 5.193, "c": 10.085}, "sites": [["La", "2c", 0, 0, 0.3444], ["La", "2d", "1/3", "2/3", 0.1245], ["Ag", "1a", 0, 0, 0], ["Ag", "2d", "1/3", "2/3", 0.5067], ["Au", "2d", "1/3", "2/3", 0.8114]]}}, "values": {"formation_energy_eV_per_atom": -0.491, "energy_above_hull_meV_per_atom": 69, "cohesive_energy_eV_per_atom": 3.95, "band_gap_eV": 0.0, "states_at_fermi_level_per_eV_per_atom": 0.71, "unenhanced_sommerfeld_coefficient_mJ_per_K2_per_mol_of_atoms": 1.68, "density_g_per_cm3": 9.09, "volume_Å3_per_atom": 25.85, "magnetic_order": "none", "formation_energy_with_spin_orbit_eV_per_atom": -0.503, "band_gap_with_spin_orbit_eV": 0.0, "states_at_fermi_level_with_spin_orbit_per_eV_per_atom": 0.73, "dimensions_of_bonding": 3, "is_polar": false, "nearest_neighbours_Å": {"Ag–Ag": 2.98, "La–Au": 3.05, "La–La": 3.13, "La–Ag": 3.23}, "neighbours": {"La1": "4 La (1 at 3.13 and 3 at 3.72 Å), 7 Ag (3 at 3.32, 3 at 3.41 and 1 at 3.49 Å) and 3 Au at 3.37 Å", "La2": "4 Au (3 at 3.05 and 1 at 3.16 Å), 4 Ag (3 at 3.23 and 1 at 3.88 Å) and 6 La (3 at 3.72 and 3 at 3.90 Å)", "Ag1": "8 La (6 at 3.23 and 2 at 3.49 Å) and 6 Au at 3.53 Å", "Ag2": "3 Ag at 2.98 Å, 1 Au at 3.06 Å and 7 La (3 at 3.32, 3 at 3.41 and 1 at 3.88 Å)", "Au": "7 La (3 at 3.05, 1 at 3.16 and 3 at 3.37 Å) and 4 Ag (1 at 3.06 and 3 at 3.53 Å)"}, "lowest_mixture_of_other_formulas": [{"formula": "La2AgAu", "space_group": "P2_1/m", "share_of_atoms": 0.444, "formation_energy_eV_per_atom": -0.585, "structure_is_from": "OQMD"}, {"formula": "LaAg2", "space_group": "Imma", "share_of_atoms": 0.333, "formation_energy_eV_per_atom": -0.3, "structure_is_from": "the Materials Project"}, {"formula": "LaAu", "space_group": "Cmcm", "share_of_atoms": 0.222, "formation_energy_eV_per_atom": -0.9, "structure_is_from": "the Materials Project"}], "energy_above_that_mixture_meV_per_atom": 69}, "notes_on_the_results": {"notes": ["No lower state came from starting with parallel or opposed spins."]}, "run_times": {"relaxation_and_ground_state": ["The learned potential PET-MAD, first guess at the structure, which DFT may not use (9 atoms): 16 s on 4 vCPUs (AMD EPYC).", "Our DFT code, r²SCAN single point, 9 runs (9 atoms): from 9 s (196 k-points, light settings) to 33 s (196 k-points, spin-polarised, light settings) on 4 vCPUs, summing to 3.0 min.", "Our DFT code, r²SCAN single point, 2 runs (18 atoms, 98 k-points, spin-polarised, light settings): 12 to 14 s each on 16 vCPUs (AMD EPYC).", "Our DFT code, r²SCAN relaxation (9 atoms, 243 k-points, 5 steps): 12 s on 16 vCPUs (AMD EPYC).", "Our DFT code, r²SCAN single point with band energies (9 atoms, 243 k-points, bands at 139 k-points): 12 s on 16 vCPUs (AMD EPYC).", "Our DFT code, r²SCAN single point with density of states (9 atoms, 108 k-points, 864-point k-mesh for the density of states): 10 s on 16 vCPUs (AMD EPYC).", "Our DFT code, r²SCAN+SOC single point with density of states (9 atoms, 108 k-points, 864-point k-mesh for the density of states): 27 s on 16 vCPUs (AMD EPYC).", "Together these used 36 vCPU-minutes."]}}